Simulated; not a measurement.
{"formula": "SrAl2S4", "space_group": "Fddd", "property": "point defect", "of": {"defect": "F on S's site", "site": ["S", "32h", 0.0097, 0.3459, 0.4992]}, "method": {"name": "HSE06 supercell at one k-point, with the atoms held where r²SCAN left them after a search in PBEsol, and corrected for its size", "program": "VASP 6.6.1, with our DFT code for the band gap and the permittivities, and pydefect 0.10.1 for the correction", "known_error": "Twenty donors' levels were 0.13 eV from measured ones on average, but the eight deeper than 0.1 eV were 0.3 off and the worst 1.2."}, "notes": ["Only the nearest neighbours are listed, so longer bonds may be left out.", "The remaining notes are on the crystal's structure and ground state.", "The gap in r²SCAN is typically 20 to 30% too narrow, by our tests."], "caution": "Some of these results are doubtful; see the notes after them.", "structure": {"origin_choice": 2, "cell": {"a": 12.174, "b": 20.55, "c": 21.04}, "sites": [["Sr", "8a", 0.125, 0.125, 0.125], ["Sr", "8b", 0.125, 0.125, 0.625], ["Sr", "16g", 0.125, 0.125, 0.3736], ["Al", "32h", 0.084, 0.303, 0.2499], ["Al", "32h", 0.1219, 0.2627, 0.7504], ["S", "32h", 0.0007, 0, 0.9189], ["S", "32h", 0.0009, 0.2503, 0.6693], ["S", "32h", 0.0097, 0.3459, 0.4992], ["S", "32h", 0.014, 0.0747, 0.7507]], "relaxed_in": "r²SCAN", "starting_structure": "a calculated one from the Materials Project"}, "values": {"host_band_gap_eV": 4.81, "stable_charges": [1, -1], "transition_levels": [{"charges": "+1/-1", "above_valence_band_eV": 3.43, "below_conduction_band_eV": 1.38}]}, "ground_state": {"method": "r²SCAN", "program": "our DFT code", "energy_above_hull_meV_per_atom": 0, "magnetic_order": "none"}, "notes_on_the_results": {"notes": ["Charges from +1 to −3 were calculated, in a supercell of 56 atoms whose images lie 11.9 Å apart. There, at one mean-value k-point, away from Γ, VASP relaxed 22 defect structures with PBEsol, and then, with r²SCAN, the best at each charge that the defect held. A relaxation stops, often at its first step in the second functional, once it is predicted to gain under 4 meV more in the first or 8 meV in the second, and that gain is counted. One that runs out of steps may have up to 50 meV left. The size correction (after Kumagai and Oba) uses a static permittivity of 7.4 to 8.2 by axis. Of three sites it is on the one that is lowest at a charge of +1, by 0.08 and 0.09 eV in PBEsol. Its other charges were started only there, and on another site its levels may differ. Of the four sites that S has, only three were calculated.", "VASP then ran HSE06 on five of the defect's structures and on the perfect cell, with the atoms held. Those are the states that were stable in r²SCAN or might become so, and the hybrid hasn't tested any other charge. The valence-band top is the perfect cell's highest level, moved by r²SCAN's step from its k-point to the true top, and the gap of 4.8 eV is HSE06's by our DFT code.", "As the Fermi level rises through the gap, the defect's charge goes from +1 to −1. (+1/−1) lies 3.43 eV above the valence-band top and 1.38 eV below the conduction-band bottom. It takes more than one electron at once (negative U), and there the charge 0 lies 0.27 eV higher.", "Counting from the valence-band top, the study from r²SCAN's energies, in the same gap, has (+1/−1) at 3.45 eV.", "At a charge of +1, it has 2 Al at 1.84 to 1.93 Å, where S had 2 Al at 2.24 to 2.27 Å and 2 Sr at 3.14 Å (of which 2 Sr are now 3.77 to 3.80 Å away), and lies 0.7 Å off the site. At a charge of −1, it has 1 Al at 1.81 Å and 1 Sr at 2.38 Å, where S had 2 Al at 2.24 to 2.27 Å and 2 Sr at 3.14 Å (of which 1 Sr is now 4.51 Å away and 1 Al is now 2.79 Å away), and lies 1.4 Å off the site.", "HSE06 often makes so wide a gap too narrow, by a few tenths of an eV or, in the widest, by over 2 eV, so levels may lie further from one edge or both than is given, and one just inside the true gap may be missed."]}, "run_times": {"this_property": ["Our DFT code, r²SCAN single point (56 atoms, 2×2×2 k-mesh): 31 s on 4 vCPUs (AMD EPYC).", "Our DFT code, HSE06 single point with band energies (56 atoms, 4 k-points, bands at 1 k-point): 3.6 min on 32 vCPUs (AMD EPYC).", "Our DFT code, r²SCAN single point with band energies (56 atoms, 3×3×3 k-mesh, bands at 4 k-points): 23 s on 16 vCPUs (AMD EPYC).", "Our DFT code, r²SCAN DFPT Γ-point phonons, permittivity and Born charges with their ground state (56 atoms, 2×2×2 k-mesh, further k-points of its own for the field's response): 3.5 min on 16 vCPUs (AMD EPYC).", "pydefect, finite-size charge corrections, 27 runs: 2 to 3 s each on 4 vCPUs, summing to 56 s.", "Its runs, timed or not, include those on the perfect crystal, and the semilocal search for the defect's structures."]}}